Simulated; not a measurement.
{"formula": "ZrSi2O6", "space_group": "C2/c", "property": "surface energy and band edges", "of": {"face": "(1 0 0)", "termination": "2 O, with Si at 0.53 Å and O at 2.18 Å beneath it as cut"}, "method": {"name": "r²SCAN on a slab, with HSE06 for the band edges that are marked so", "program": "dft", "known_error": "In our tests on ten faces, ionisation energies were on average 0.4 eV off in HSE06 and 0.8 in r²SCAN, and up to 1.1 and 1.7 too low (MgO), and seven faces' affinities 0.3 and 0.4 eV off on average, and up to 0.9 and 1.2; the surface energy is untested."}, "notes": ["The band edges are the crystal's own, and leave out the face's states in the gap.", "The cut isn't flat, but goes round some atoms.", "The cut breaks 8.1 Zr–O (1.97 Å) bonds per nm², for the two new faces together.", "The slab is bare and stoichiometric. A learned potential (PET-OMat) chose its cut and starting positions, from which r²SCAN relaxed it, with its middle held. A reconstruction may have been missed.", "The remaining notes are on the crystal's structure and ground state.", "The gap in r²SCAN is typically 20 to 30% too narrow, by our tests."], "caution": "Some of these results are doubtful; see the notes after them.", "values": {"surface_energy_J_per_m2": 1.03, "ionisation_energy_eV": 8.76, "electron_affinity_eV": 3.17, "ionisation_energy_hse06_eV": 9.64, "electron_affinity_hse06_eV": 2.85, "gap_at_face_eV": 4.83, "filled_surface_states_above_valence_top_eV": 0.35, "empty_surface_states_below_conduction_bottom_eV": 0.41, "tensile_surface_stress_averaged_over_directions_N_per_m": -0.8, "outer_atoms_move_out_from_slab_middle_A": {"O": {"least": -1.54, "greatest": 0.05}}}, "structure": {"cell": {"a": 9.901, "b": 9.202, "c": 5.373, "beta": 109.2}, "sites": [["Zr", "4e", 0, 0.1175, 0.25], ["Si", "8f", 0.2011, 0.4208, 0.2432], ["O", "8f", 0.1228, 0.0643, 0.6418], ["O", "8f", 0.1447, 0.2553, 0.2124], ["O", "8f", 0.1442, 0.4998, 0.9595]], "relaxed_in": "r²SCAN", "starting_structure": "a calculated one from the Alexandria database", "slab": {"atoms": 90, "thickness_A": 23.4, "surface_cell": {"a": 5.37, "b": 9.2, "gamma": 90.0}}}, "ground_state": {"method": "r²SCAN", "program": "dft", "energy_above_hull_meV_per_atom": 58, "magnetic_order": "none"}, "notes_on_the_results": {"notes": ["Relaxing moves O atoms by up to 1.9 Å, so the values are of a face that has rearranged, and may no longer end as it was cut."]}, "run_times": {"this_property": ["The learned potential PET-OMat, first guess at the structure, which DFT may not use (18 atoms): 11 s on 4 vCPUs (AMD EPYC).", "The learned potential PET-OMat, screening and relaxations of candidate slabs, 3 runs (at most 128 atoms): from 4.4 min (1 face) to 19 min (14 faces) on 16 vCPUs, summing to 28 min.", "r²SCAN relaxation in a fixed cell (36 atoms, 9 k-points, cell with vacuum, 5 steps): 3 s on one H100 GPU.", "r²SCAN relaxation in a fixed cell (54 atoms, 9 k-points, cell with vacuum, 6 steps): 51 s on 4 vCPUs (Intel Xeon Platinum 8488C).", "r²SCAN single point (36 atoms, 12 k-points, cell with vacuum): 14 s on 16 vCPUs (Intel Xeon).", "r²SCAN single point, 5 runs: from 11 s (36 atoms, 6 k-points, cell with vacuum) to 52 s (54 atoms, 12 k-points, cell with vacuum) on 4 vCPUs, summing to 1.7 min.", "r²SCAN single point with band energies, 3 runs (cell with vacuum): from 31 s (54 atoms, 12 k-points, bands at 29 k-points) to 62 s (90 atoms, 12 k-points, bands at 18 k-points) on 16 vCPUs (AMD EPYC), summing to 2.5 min.", "HSE06 single point with band energies (18 atoms, 24 k-points, bands at 3 k-points): 18 s on 16 vCPUs (Intel Xeon).", "r²SCAN single point with band energies, 2 runs (18 atoms, bands at 1 k-point): 7 s (24 k-points) and 8 s (36 k-points) on 4 vCPUs (Intel Xeon).", "HSE06 single point, 3 runs (cell with vacuum): from 25 s (36 atoms, 6 k-points) to 60 s (54 atoms, 6 k-points) on 16 vCPUs (AMD EPYC), summing to 2.1 min.", "r²SCAN relaxation in a fixed cell, 4 runs (cell with vacuum): from 19 s (54 atoms, 6 k-points, 6 steps) to 47 s (90 atoms, 9 k-points, 7 steps) on 16 vCPUs (AMD EPYC), summing to 2.0 min.", "r²SCAN single point, 6 runs (cell with vacuum): from 9 s (54 atoms, 4 k-points) to 31 s (90 atoms, 9 k-points) on 16 vCPUs (AMD EPYC), summing to 1.8 min.", "Together these used 10 vCPU-hours and 3 s of an H100.", "These runs were for 3 cuts of its faces together."]}}